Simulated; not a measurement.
{"formula": "Cu7Ag", "space_group": "Fm-3m", "property": "shifts of the vibrations at Γ with pressure", "method": {"name": "harmonic modes at Γ, from force constants by perturbation theory in r²SCAN, in cells with 2% less and more volume, with the shape and atoms relaxed", "program": "The DFT code, with our own scripts for the modes and their slopes", "known_error": "In our only test on a metal, Sb, the slope was nearly twice the measured one, while in 14 insulators without moments, half of 62 measured slopes, all under 10 cm⁻¹ per GPa, were met within 0.4."}, "notes": ["A Grüneisen parameter is −d ln ν/d ln V, and a slope is that times the frequency over the bulk modulus, both at zero pressure and 0 K.", "In our tests, two codes' Grüneisen parameters differed by up to 0.15 for lines above 170 cm⁻¹, and mostly by up to 0.4 for those from 90 to 150, and none under 90 was compared. For a line near 90 cm⁻¹ that pressure softens fast, they were −5.9 and −4.4.", "The k-points can move a metal's low modes far: in our tests a denser mesh raised one by half in one metal, and made a large imaginary one real in another."], "caution": "Some of these results are doubtful; see the notes after them.", "structure": {"cell": {"a": 7.315}, "sites": [["Cu", "4a", 0, 0, 0], ["Cu", "24d", 0, 0.25, 0.25], ["Ag", "4b", 0.5, 0.5, 0.5]], "relaxed_in": "r²SCAN", "starting_structure": "an ordered model of a disordered alloy, made by putting other elements into a structure from the Materials Project or the Crystallography Open Database and relaxing it with the learned potential PET-OMat"}, "values": {"highest_mode_slope_cm-1_per_GPa": 3.9, "highest_mode_gruneisen_parameter": 2.24, "least_gruneisen_parameter_of_modes_from_50_cm-1": 1.7, "modes": [{"frequency_cm-1": 92, "symmetry": "T1u", "allowed_in": "infrared", "gruneisen_parameter": 1.8, "slope_cm-1_per_GPa": 1.1, "kinetic_energy_and_motion": "Cu 61%, Ag 39%"}, {"frequency_cm-1": 97, "symmetry": "Eu", "allowed_in": "neither Raman nor infrared", "gruneisen_parameter": 1.7, "slope_cm-1_per_GPa": 1.1, "kinetic_energy_and_motion": "Cu 100%"}, {"frequency_cm-1": 119, "symmetry": "T2u", "allowed_in": "neither Raman nor infrared", "gruneisen_parameter": 1.9, "slope_cm-1_per_GPa": 1.5, "kinetic_energy_and_motion": "Cu 100%"}, {"frequency_cm-1": 152, "symmetry": "T1u", "allowed_in": "infrared", "gruneisen_parameter": 2.1, "slope_cm-1_per_GPa": 2.1, "kinetic_energy_and_motion": "Cu 91%"}, {"frequency_cm-1": 186, "symmetry": "T2u", "allowed_in": "neither Raman nor infrared", "gruneisen_parameter": 1.92, "slope_cm-1_per_GPa": 2.4, "kinetic_energy_and_motion": "Cu 100%"}, {"frequency_cm-1": 215, "symmetry": "T1u", "allowed_in": "infrared", "gruneisen_parameter": 2.69, "slope_cm-1_per_GPa": 3.8, "kinetic_energy_and_motion": "Cu 100%"}, {"frequency_cm-1": 216, "symmetry": "A2u", "allowed_in": "neither Raman nor infrared", "gruneisen_parameter": 2.7, "slope_cm-1_per_GPa": 3.9, "kinetic_energy_and_motion": "Cu 100%"}, {"frequency_cm-1": 265, "symmetry": "T1u", "allowed_in": "infrared", "gruneisen_parameter": 2.24, "slope_cm-1_per_GPa": 3.9, "kinetic_energy_and_motion": "Cu 67%, Ag 33%"}], "bulk_modulus_GPa": 151}, "ground_state": {"method": "r²SCAN", "program": "dft", "energy_above_hull_meV_per_atom": 71, "magnetic_order": "none"}, "notes_on_the_results": {"notes": ["If it's really a metal, free electrons largely hide the infrared lines.", "A separate calculation of its harmonic spectrum, by frozen waves, found no imaginary mode at its own wavevectors.", "The remaining notes are on the crystal's structure and ground state.", "Another structure of this formula, one from OQMD in space group Pmmm, lies 20 meV per atom below the crystal."]}, "run_times": {"this_property": ["r²SCAN relaxation in a fixed cell, 3 runs (8 atoms, 1,024 k-points, 1 step): 6 to 13 s each on 4 vCPUs (AMD EPYC), summing to 25 s.", "r²SCAN DFPT Γ-point phonons with their ground state, 3 runs (8 atoms, 1,024 k-points): 9.6 to 11 min each on 16 vCPUs (AMD EPYC), summing to 30 min.", "Together these used 8.1 vCPU-hours."]}}